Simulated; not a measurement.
{"formula": "PdPtZn3", "space_group": "Cmcm", "property": "Bader charges", "method": {"name": "r²SCAN, with Bader's analysis of the density", "program": "our DFT code", "known_error": "In our tests on over 100 crystals, our DFT code's and VASP's mean charges of an element differed by 0.01 e in the median, and by about 0.3 e at most, in perchlorates, where our DFT code's match a calculation with all the electrons."}, "notes": ["Sites are numbered by element in the order of the structure's list, and are given only where an element's atoms differ by 0.05 e or more.", "A Bader charge is not an oxidation state: in a salt it's usually smaller, and in an alloy it also counts how the atoms share the space.", "Our own script averages the atoms' charges, and gives any maximum of the density on a bond between two like atoms of a non-metal or metalloid to those atoms.", "Electrons between the atoms, as in an electride, count as an atom's unless the density has a maximum there.", "The values leave out spin–orbit coupling."], "structure": {"cell": {"a": 4.409, "b": 14.429, "c": 4.404}, "sites": [["Pd", "4c", 0, 0.1477, 0.25], ["Pt", "4c", 0, 0.3535, 0.25], ["Zn", "4c", 0, 0.5493, 0.25], ["Zn", "4c", 0, 0.75, 0.25], ["Zn", "4c", 0, 0.9505, 0.25]], "relaxed_in": "r²SCAN", "starting_structure": "a calculated one from the Alexandria database"}, "values": {"mean_charges_e": {"Pd": -0.44, "Pt": -0.93, "Zn": 0.46}, "charges_of_unlike_sites_e": {"Zn1": 0.43, "Zn2": 0.57, "Zn3": 0.37}, "mean_basin_volumes_Å3": {"Pd": 16.5, "Pt": 19.6, "Zn": 11.3}}, "ground_state": {"method": "r²SCAN", "program": "our DFT code", "energy_above_hull_meV_per_atom": 42, "magnetic_order": "none"}, "run_times": {"this_property": ["Our DFT code, r²SCAN single point with Bader charges (10 atoms, 672 k-points): 34 s on 4 vCPUs (AMD EPYC)."]}}